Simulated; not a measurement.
{"formula": "CaTaO2N", "space_group": "P2_1/c", "property": "band gap", "method": {"name": "HSE06, without phonons or spin–orbit coupling, but for the values that name the coupling", "program": "dft", "known_error": "In our tests on 25 oxides of early transition metals to which it gave 2 to 4 eV, HSE06 missed the measured gap, mostly an edge of absorption, by 0.4 eV on average, and was usually too wide."}, "notes": ["The change that spin–orbit coupling makes to the gap is from HSE06 made self-consistent with it."], "caution": "The crystal's structure or ground state is in some doubt; see the notes after the results.", "values": {"band_gap_eV": 2.41, "gap_type": "direct", "valence_top_at": "Γ", "conduction_bottom_at": "Γ", "least_direct_gap_eV": 2.41, "band_gap_with_spin_orbit_eV": 2.32, "least_direct_gap_with_spin_orbit_eV": 2.32}, "measured": ["Measured on CaTaO2N (alloy, Pnma): band gap 2.44 eV.", "Measured on CaTaO2N (orthorhombic perovskite, Pnma): band gap 2.47 eV (powder, UV-vis diffuse reflectance).", "Measured on CaTaO2N (perovskite, Pnma): band gap 2.4 eV.", "Measured on CaTaO2N (orthorhombic perovskite, Pnma): band gap 2.4 eV (powder, diffuse reflectance).", "Measured on CaTaO2N (alloy, Pnma): band gap 2.6 eV."], "structure": {"cell": {"a": 5.529, "b": 5.638, "c": 9.563, "beta": 125.09}, "sites": [["Ca", "4e", 0.2336, 0.0406, 0.7465], ["Ta", "2a", 0, 0, 0], ["Ta", "2d", 0.5, 0, 0.5], ["O", "4e", 0.236, 0.7146, 0.4501], ["O", "4e", 0.34, 0.0224, 0.2503], ["N", "4e", 0.1708, 0.2159, 0.4559]], "relaxed_in": "r²SCAN", "starting_structure": "a calculated one from the Alexandria database"}, "ground_state": {"method": "r²SCAN", "program": "dft", "energy_above_hull_meV_per_atom": 51, "band_gap_eV": 1.59, "band_gap_with_spin_orbit_eV": 1.49, "magnetic_order": "none"}, "notes_on_the_results": {"notes": ["The remaining notes are on the crystal's structure and ground state.", "Another structure of this formula, one from the Materials Project in space group Pmc2_1, lies 50 meV per atom below the crystal."]}, "run_times": {"this_property": ["HSE06 single point, 2 runs (20 atoms): 16 s (32 k-points) and 18 s (18 k-points) on 16 vCPUs.", "HSE06+SOC single point (20 atoms, 18 k-points): 72 s on 16 vCPUs (AMD EPYC).", "Together these used 28 vCPU-minutes."]}}